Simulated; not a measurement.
{"formula": "YCuTe2", "space_group": "P3m1", "property": "point defect", "of": {"defect": "Y on Cu's site"}, "method": {"name": "HSE06 supercell at one k-point, with the atoms held where r²SCAN+rVV10 left them after a search in PBEsol, and corrected for its size", "program": "VASP 6.6.1, with our DFT code for the band gap and the permittivities, our DFT code for the step to the valence-band top, and pydefect 0.10.1 for the correction", "known_error": "This sort of defect wasn't checked systematically, but donors' levels deeper than 0.1 eV were 0.3 eV from measured ones on average, and anion vacancies' 0.5 eV. Any check of this hybrid's levels against measurement, here or in the notes, used r²SCAN's step from the supercell's highest filled level to the valence-band top. None was repeated with the hybrid's own step, which is used here. That step is calculated in our DFT code, and is taken to be the same in VASP."}, "notes": ["Charges from +2 to 0 were calculated, in a supercell of 48 atoms whose images lie 11.0 Å apart. There, at one mean-value k-point, away from Γ, VASP relaxed 13 defect structures with PBEsol, and then, with r²SCAN+rVV10, the best at each charge that the defect held. A relaxation stops, often at its first step in the second functional, once it is predicted to gain under 4 meV more in the first or 8 meV in the second, and that gain is counted. One that runs out of steps may have up to 50 meV left. The size correction (after Kumagai and Oba) uses a static permittivity of 13.5 to 18.2 by axis.", "The remaining notes are on the crystal's structure and ground state.", "r²SCAN+rVV10 puts Cu's and Ag's filled d levels too high, so such a compound's gap is typically 0.6 to 1.1 eV too narrow, and can close.", "With spin–orbit coupling a gap in r²SCAN+rVV10 is usually too narrow, so it needn't be nearer the real one than the gap without."], "caution": "Some of these results are doubtful; see the notes after them.", "structure": {"cell": {"a": 4.323, "c": 6.856}, "sites": [["Y", "1a", 0, 0, 0], ["Cu", "1b", "1/3", "2/3", 0.3732], ["Te", "1b", "1/3", "2/3", 0.7523], ["Te", "1c", "2/3", "1/3", 0.2771]], "relaxed_in": "r²SCAN+rVV10", "starting_structure": "a calculated one from the Open Quantum Materials Database"}, "values": {"host_band_gap_eV": 1.13, "stable_charges": [2, 1, 0], "further_charges_may_be_stable": true, "transition_levels": [{"charges": "+2/+1", "above_valence_band_eV": 0.6, "below_conduction_band_eV": 0.53}, {"charges": "+1/0", "above_valence_band_eV": null, "below_conduction_band_eV": null}]}, "ground_state": {"method": "r²SCAN+rVV10", "program": "our DFT code", "energy_above_hull_meV_per_atom": 29, "magnetic_order": "none"}, "notes_on_the_results": {"notes": ["VASP then ran HSE06 on three of the defect's structures and on the perfect cell, with the atoms held. Those are the states that were stable in r²SCAN or might become so, and the hybrid hasn't tested any other charge. The valence-band top is the perfect cell's highest level, moved by HSE06's own step from its k-point to the true top, and the gap of 1.1 eV is HSE06's by our DFT code. These values leave out spin–orbit coupling, which narrows the ground state's gap by 0.23 eV. The step from the perfect cell's highest filled level to the valence-band top is 0.31 eV, by two HSE06 runs in our DFT code on r²SCAN+rVV10's structures: the perfect supercell at its one k-point, and the crystal's own cell on a k-mesh. Having only one k-point shifts that level, usually downwards through the exact exchange, and counting the step from it cancels that error.", "A carrier that is widely spread in r²SCAN isn't shown to be localised in the hybrid. In so small a cell its exchange with itself and the size correction then make its level too deep, so that isn't settled.", "As the Fermi level rises through the gap, the defect's charge goes from +2 to +1, then 0. (+2/+1) lies 0.60 eV above the valence-band top and 0.53 eV below the conduction-band bottom. (+1/0) isn't settled, and came out 0.96 eV above the valence-band top and 0.16 eV below the conduction-band bottom. No negative state was found to be stable in the gap.", "Counting from the valence-band top, the study from r²SCAN+rVV10's energies, in the same gap, has (+2/+1) at 0.58 eV; (+1/0) not settled.", "At a charge of +2, it has 6 Te at 2.89 to 3.16 Å and 2 Cu at 2.93 Å, where Cu had 4 Te at 2.59 Å (of which 1 Te is now 4.99 Å away), and lies 2.5 Å off the site. At a charge of +1, with one unpaired electron and 59% of the atoms' spin on two Y, it has 2 Cu at 2.93 Å, 6 Te at 2.93 to 3.13 Å and 2 Y at 3.46 to 3.71 Å, where Cu had 4 Te at 2.59 Å and 1 Y at 3.57 Å (of which 1 Te is now 5.01 Å away), and lies 2.5 Å off the site. At a charge of 0, it has 2 Cu at 2.93 Å, 6 Te at 2.97 to 3.10 Å and 2 Y at 3.41 to 3.65 Å, where Cu had 4 Te at 2.59 Å and 1 Y at 3.57 Å (of which 1 Te is now 5.03 Å away), and lies 2.5 Å off the site.", "No run was made at a negative charge, since the search stops where PBEsol shows no level of the defect's own for more electrons, so such a state isn't ruled out.", "At a charge of +2, +1 and 0 it has moved so far that it is really an interstitial beside a vacancy. Only the nearest neighbours are listed, so longer bonds may be left out.", "The remaining notes are on the crystal's structure and ground state.", "Another structure of this formula, one from the Materials Project in space group P2/m, lies 7 meV per atom below the crystal."]}, "run_times": {"this_property": ["Our DFT code, r²SCAN single point, 2 runs (4 atoms): 6 s (108 k-points) and 9 s (450 k-points) on 4 vCPUs (AMD EPYC).", "Our DFT code, r²SCAN single point with band energies, 3 runs (4 atoms, 243 k-points): from 10 s (bands at 12 k-points) to 15 s (bands at 142 k-points) on 4 vCPUs (AMD EPYC), summing to 36 s.", "Our DFT code, HSE06 single point with band energies (4 atoms, 196 k-points, bands at 3 k-points): 43 s on 16 vCPUs (AMD EPYC).", "Our DFT code, HSE06 single point (4 atoms, 196 k-points): 27 s on 16 vCPUs (AMD EPYC).", "Our DFT code, r²SCAN single point with band energies (4 atoms, 240 k-points, bands at 4 k-points): 5 s on 4 vCPUs (AMD EPYC).", "Our DFT code, r²SCAN DFPT Γ-point phonons, permittivity and Born charges with their ground state (4 atoms, 196 k-points, 700-point k-mesh for the density and further k-points of its own for the field's response): 81 s on 4 vCPUs (AMD EPYC).", "pydefect, finite-size charge corrections, 10 runs: 2 to 4 s each on 4 vCPUs (Intel Xeon), summing to 22 s.", "Our DFT code, HSE06 single point of the perfect supercell for the step to the valence-band top (48 atoms, 1 k-point): 27 s on 16 vCPUs (Intel Xeon).", "Our DFT code, HSE06 single point with band edges for the step to the valence-band top (4 atoms, 196 k-points): 15 s on 16 vCPUs (Intel Xeon).", "Its runs, timed or not, include those on the perfect crystal, and the semilocal search for the defect's structures."]}}